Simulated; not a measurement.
{"formula": "Ce(HPO3)2", "space_group": "P-3m1", "property": "large polarons", "method": {"name": "r²SCAN+rVV10, by Fröhlich's model and Feynman's solution of it, from the band masses, the Born charges and the vibrations at Γ, with the response to a field in r²SCAN", "program": "dft", "known_error": "In our tests on six simple semiconductors and halides, the electrons' coupling lay within 20% of the value that follows from measurements in five (listed by Devreese, arXiv:cond-mat/0004497) and was half of it in CuCl (whose measured phonon we took from memory), and holes, edges of d or f bands and compounds of Pb, Bi or Po weren't tested."}, "notes": ["A semilocal functional puts the empty 4f levels of Ce too low, which tends to make the screening too strong. An electron in those levels may really stay on one atom, which the model leaves out.", "Masses are in electron masses, at the polar phonons' energy from each band edge, and α is the Fröhlich coupling. The model leaves out short-range forces, which can trap a carrier whatever its α.", "The remaining notes are on the crystal's structure and ground state.", "The gap in r²SCAN+rVV10 is typically 20 to 30% too narrow, by our tests."], "caution": "Some of these results are doubtful; see the notes after them.", "structure": {"cell": {"a": 5.748, "c": 5.186}, "sites": [["Ce", "1a", 0, 0, 0], ["H", "2d", "1/3", "2/3", 0.4056], ["P", "2d", "1/3", "2/3", 0.6755], ["O", "6i", 0.1867, 0.8133, 0.7616]], "relaxed_in": "r²SCAN+rVV10", "starting_structure": "a measured one from the Crystallography Open Database"}, "values": {"electron_frohlich_coupling": null, "electron_polaron_binding_meV": null, "electron_polaron_mass_m_e": null, "hole_frohlich_coupling": null, "hole_polaron_binding_meV": null, "hole_polaron_mass_m_e": null, "mean_longitudinal_polar_phonon_meV": null}, "ground_state": {"method": "r²SCAN+rVV10", "program": "dft", "energy_above_hull_meV_per_atom": 120, "magnetic_order": "none"}, "notes_on_the_results": {"notes": ["A vibration at Γ is imaginary, at 54i cm⁻¹, so the crystal would distort. That vibration's kinetic energy is 100% O.", "ε∞ is 3.58. What follows is for the undistorted crystal, and leaves out any vibration that stays imaginary with the long wave's own field. By the others, 1/ε∞ − 1/ε₀, as a mean over directions, is 0.166. The longitudinal polar modes that screen most lie between 37 and 148 meV. One mean stands for them only roughly. Of all this, only ε∞ counts as a value.", "Electrons, at A: the conductivity mass is 150, and α uses ⟨√m⟩² = 160. Summed over the polar modes, α is 31.60, and with a mean phonon of 69 meV the length √(ħ/2mω) is 0.6 Å. The polaron is bound by 7500 meV, and its mass is 3400000. The polaron's binding and mass are unsure, since so strongly coupled a carrier may well trap itself and hop, which a large polaron's model doesn't describe. None of these numbers for the electrons counts as a value, since the crystal would distort.", "Holes, at Γ: the conductivity mass is 2.3, and α uses ⟨√m⟩² = 2.4. Summed over the polar modes, α is 3.85, and with a mean phonon of 68 meV the length √(ħ/2mω) is 4.8 Å. The polaron is bound by 275 meV, and its mass is 6.0. So heavy a carrier, with so short a length, may really be a small polaron, which this model doesn't describe. None of these numbers for the holes counts as a value, since the crystal would distort.", "The remaining notes are on the crystal's structure and ground state.", "Its volume ends 6% smaller and its cell's c ends 8% shorter than in the measured structure from which it began. The calculation leaves out thermal and zero-point expansion."]}, "run_times": {"this_property": ["r²SCAN+rVV10 finite-difference Γ-point phonons with their ground state (11 atoms, 150 k-points): 1.8 min on 16 vCPUs (AMD EPYC).", "r²SCAN DFPT permittivity and Born charges with their ground state (11 atoms, 150 k-points, 6×6×6 k-mesh for the field's response in a reduced basis, 800-point k-mesh for the sum of the electric susceptibility): 69 s on 16 vCPUs (AMD EPYC).", "r²SCAN+rVV10 single point with band energies, 2 runs (11 atoms, 80 k-points, bands at 56 k-points): 16 s each on 4 vCPUs (Intel Xeon).", "Together these used 49 vCPU-minutes."]}}